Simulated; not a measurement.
{"formula": "Cs4Pb3PuBr12", "space_group": "C2/m", "property": "electric field gradients and quadrupole couplings", "method": {"name": "r²SCAN+U (U = 1 eV on Pu)", "program": "dft", "known_error": "In our tests on 74 crystals, none a known magnet or with a U, 83 quadrupole couplings lay typically 10% from the measured ones, but small ones can be far off, and in four salts with nearly degenerate d orbitals Fe's Mössbauer splittings were mostly 1.6 to 3 times too large."}, "notes": ["The gradients are for atoms at rest. Vzz is the tensor's principal value of largest size. A coupling is the size of eQVzz/h, for the isotope's tabulated quadrupole moment Q (Stone, IAEA, INDC(NDS)-0833, 2021). A site's number counts its element's sites in the structure's order.", "Spin–orbit coupling is left out, which can move the gradients at and beside Pb and Pu. In our tests it moved some heavy elements' by next to nothing, and Bi's in Bi₂Se₃ by over half.", "We haven't compared a gradient at Pb1 and Pb2 with measurement, so the known error doesn't cover it.", "The gradients are those of the magnetic state, whose order, uneven filling of the orbitals or slight distortion can give a site a gradient or an asymmetry that the structure's symmetry forbids. Where it makes a site's atoms differ, the largest is given. An NQR line leaves out the hyperfine field of that order, which would split it.", "The remaining notes are on the crystal's structure and ground state.", "The ground state's moments on plutonium are the spins alone, without the orbital moments that spin–orbit coupling brings. The real moments on plutonium, and their order, may be quite different, and in many such metals they vanish.", "r²SCAN+U can choose the wrong magnetic order, or give one to a crystal that really has none."], "caution": "Some of these results are doubtful; see the notes after them.", "values": {"sites": {"Cs1": {"Vzz_1e21_V_per_m2": 8.59, "asymmetry": 0.0, "isotope": "133Cs", "quadrupole_coupling_size_MHz": 0.712, "highest_NQR_line_MHz": 0.153}, "Cs2": {"Vzz_1e21_V_per_m2": -1.4, "asymmetry": 0.1, "isotope": "133Cs", "quadrupole_coupling_size_MHz": 0.116, "highest_NQR_line_MHz": 0.025}, "Cs3": {"Vzz_1e21_V_per_m2": -3.73, "asymmetry": 0.95, "isotope": "133Cs", "quadrupole_coupling_size_MHz": 0.31, "highest_NQR_line_MHz": 0.06}, "Pb1": {"Vzz_1e21_V_per_m2": 3.17, "asymmetry": 0.68}, "Pb2": {"Vzz_1e21_V_per_m2": 2.2, "asymmetry": 0.72}, "Pu": {"Vzz_1e21_V_per_m2": null}, "Br1": {"Vzz_1e21_V_per_m2": 19.1, "asymmetry": 0.02, "Vzz_axis": "along a (towards a neighbouring Pb)", "isotope": "79Br", "quadrupole_coupling_size_MHz": 143, "highest_NQR_line_MHz": 71.3}, "Br2": {"Vzz_1e21_V_per_m2": 13.1, "asymmetry": 0.08, "Vzz_axis": "towards a neighbouring Pb", "isotope": "79Br", "quadrupole_coupling_size_MHz": 97.6, "highest_NQR_line_MHz": 48.8}, "Br3": {"Vzz_1e21_V_per_m2": 12.5, "asymmetry": 0.01, "Vzz_axis": "towards a neighbouring Pb", "isotope": "79Br", "quadrupole_coupling_size_MHz": 93.3, "highest_NQR_line_MHz": 46.7}, "Br4": {"Vzz_1e21_V_per_m2": 18.9, "asymmetry": 0.02, "Vzz_axis": "towards a neighbouring Pb", "isotope": "79Br", "quadrupole_coupling_size_MHz": 141, "highest_NQR_line_MHz": 70.7}}}, "structure": {"cell": {"a": 11.728, "b": 16.762, "c": 10.214, "beta": 124.84}, "sites": [["Cs", "2a", 0, 0, 0], ["Cs", "2b", 0, 0.5, 0], ["Cs", "4f", 0.25, 0.25, 0.5], ["Pb", "2c", 0, 0, 0.5], ["Pb", "4e", 0.25, 0.25, 0], ["Pu", "2d", 0, 0.5, 0.5], ["Br", "4g", 0, 0.2144, 0], ["Br", "4i", 0.2151, 0, 0.4275], ["Br", "8j", 0.0806, 0.3737, 0.7447], ["Br", "8j", 0.1656, 0.1261, 0.7475]], "relaxed_in": "r²SCAN+U (U = 1 eV on Pu)", "starting_structure": "a calculated one from the Alexandria database"}, "ground_state": {"method": "r²SCAN+U", "program": "dft", "energy_above_hull_meV_per_atom": 53, "magnetic_order": "ferromagnetic", "kind_of_order_is_decided_in_this_method": false}, "notes_on_the_results": {"notes": ["In 10²¹ V/m², Vzz comes out as +1.77 (asymmetry 0.61) at Pu. That isn't given as a value, since the f shell may be partly filled, and this calculation can't be relied on for which of its orbitals are filled.", "By Löwdin's projections, Br1's p orbital along the axis of Vzz holds 1.67 electrons, and the two across it 1.88 each on average; Br2's p orbital along the axis of Vzz holds 1.71 electrons, and the two across it 1.85 each on average; Br4's p orbital along the axis of Vzz holds 1.67 electrons, and the two across it 1.89 each on average. These counts move charge from anions to cations, so they compare only between sites with like neighbours, and to about 0.03 electron. In our tests such counts followed large changes of a gradient, but not always those of about 10%.", "At Cs1, Cs2, Cs3, Pb1 and Pb2, a coarser mesh of k-points may change the gradient by up to a quarter, or by 0.04 × 10²¹ V/m² where it is small.", "Where the asymmetry is near 1, Vzz's sign and axis say little.", "The remaining notes are on the crystal's structure and ground state.", "The crystal's relaxation moved far from the starting structure.", "The crystal's relaxation began in space group Im-3m with 20 atoms in the primitive cell, and didn't keep that symmetry.", "The magnetic order is undecided, since the lowest states are too close to rank with confidence.", "The electrons with a U may settle in several states, and this is the lowest that a search found in this cell. An order of f orbitals can distort a crystal far more here than it really does.", "The ground state's Fermi level lies about 0.3 eV above a gap of about 0.4 eV, with 3 electrons between them for every 20 atoms.", "The crystal comes out as a metal with its U, which suits insulators: a U favours moments, and an order of charges or orbitals that would open a gap can be missed.", "Spin–orbit coupling takes the ground state's density of states at the Fermi level from 0.21 to 0.39 per eV per atom."]}, "run_times": {"this_property": ["r²SCAN+U single point with electric field gradients, 2 runs (20 atoms, spin-polarised): 2.5 min (105 k-points) and 4.4 min (256 k-points) on 16 vCPUs (Intel Xeon).", "r²SCAN+U single point (20 atoms, 108 k-points, spin-polarised): 2.9 min on 16 vCPUs (Intel Xeon).", "Together these used 2.6 vCPU-hours."]}}